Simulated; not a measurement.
{"material": "amorphous SiO₂/largely crystalline HfO₂ with an oxide layer of 75% Ge and 25% Sc", "family": "dipole layers between amorphous silica and largely crystalline hafnia", "design": {"dopant": "Ge", "codopant": "Sc", "share": 25}, "added_cations_1e14_per_cm2": {"Ge": 5.44, "Sc": 1.81}, "method": "Learned potentials made this structure. NEP89 quenched the two films, and PET-MAD relaxed them, and then, with every mass set to 25 u, melted the middle of the stack at 5000 K, held it at 3200 K for 4.5 ps, cooled it to 1400 K in 9 ps and then to 100 K, and relaxed it. r²SCAN at 500 eV (PAW, Γ point, dipole correction) then relaxed it for up to 12 steps, towards 0.12 eV/Å. Atoms tagged 0 stayed where the potentials put them, and those tagged 2 moved as one body. The undoped stacks' and crystalline oxides' values were calculated beforehand in the DFT code, with the same PAW files. A threshold shift is the vacuum step of a blank, which is the same stack with a layer of HfO₂, less this stack's.", "check_against_measurements": "This method missed its check: for six elements, differences between mean shifts were 0.32 V off, where 0.25 was allowed and predicting no change gives 0.44. That supports a large change's direction, and not its size. The other quantities are unchecked. No measured shift was compared for Ge. Measured with Sc alone, in other stacks: −0.05 V for a whole film of its oxide, with fixed charge taken out (Adachi et al., ECS Transactions 11(4), 157, 2007).", "limits": "There is no silicon channel, gate metal or fixed charge, and the layer was put at the interface by hand. The potentials have no explicit long-range electrostatics. PET-MAD's energies favour large dipoles more than r²SCAN's do, so it probably exaggerates differences between layers. The slab's free faces can set its gap. The melt's height is fixed by an assumed volume for each oxide, which the added thickness mostly repeats.", "note": "This is one small glass. Its step scatters from glass to glass by 0.6 to 1.2 V, depending on the layer, so only the mean of many is a prediction. A state's shares are as the DFT code divides it among the atoms, and another division would give other shares.", "zero_of_the_shifts": "The blank only adds HfO₂ to HfO₂, which should shift nothing, yet its vacuum step lies 0.26 ± 0.05 V from that of the stack with no layer, for an unknown cause. So the zero of these shifts is unsure by about that much, and those from the blank were mostly more negative than the measured ones. This layer's mean shift is negative from the blank and positive from the stack with no layer, so the calculation doesn't show which way it moves a threshold.", "threshold_shift_of_all_cells_V": {"mean": -0.176, "standard_error": 0.079, "cells": 125, "mean_from_the_stack_with_no_layer": 0.093}, "r2SCAN": {"vacuum_step_hafnia_less_silica_eV": 0.37, "slab_gap_eV": 3.263, "highest_filled_state_shares": {"O": 0.95, "Si": 0.0, "Hf": 0.05, "Ge": 0.0, "Sc": 0.0}, "lowest_empty_state_shares": {"O": 0.57, "Si": 0.05, "Hf": 0.08, "Ge": 0.16, "Sc": 0.15}, "threshold_shift_V": -2.369, "largest_force_left_eV_per_angstrom": 0.098, "dopants": {"Ge": {"effective_coordination_number": 4.15, "oxygen_bond_angstrom": 1.782, "share_of_its_oxygens_on_Si": 0.1, "share_of_its_oxygens_on_Hf": 0.67}, "Sc": {"effective_coordination_number": 4.01, "oxygen_bond_angstrom": 2.01, "share_of_its_oxygens_on_Si": 0.11, "share_of_its_oxygens_on_Hf": 0.78}}, "Si_O_Si_bridges": 47, "oxygens_on_one_Si": 2, "O_O_bonds": 0}, "HSE06_on_that_structure": {"vacuum_step_hafnia_less_silica_eV": 0.372, "slab_gap_eV": 4.335}, "structure_from_the_learned_potentials": {"cell_angstrom": [10.5, 10.5, 29.0], "elements": "O O O O Si O O Si O O O Si O O Si O O Si O O O O O O O O O O Si O Si O Si O O Si O Si O O O O Si O Si O O Si O O Si Si Si O O Si O O O O O Si Si O Si Si O Si Si Si O O O O O O O O O O O Hf Hf O Hf Hf O O O O O O O O O O O O O Hf O Hf O Hf O O O Hf O O O O Hf O O O O O Hf O Hf O Hf Hf Hf Hf Hf Hf Hf Hf O O O Hf Hf O O Hf O O O Hf O Hf O O O O O O Ge O O O Ge O O Ge Sc O O Sc O Ge Ge Ge O", "tags": "10111101010011110011001101001001100010001001010101010111000000010100100111211111222121211122212122222212121112221111221211211111212212222222111211111111111111111111111", "positions_angstrom": [[1.212, 1.887, 9.929], [8.316, 8.392, 5.396], [3.977, 3.989, 11.56], [0.822, 0.155, 11.952], [1.121, 1.697, 11.536], [8.61, 4.53, 12.418], [6.318, 6.711, 5.218], [4.055, 2.383, 11.45], [1.421, 1.264, 5.472], [6.461, 0.567, 10.292], [6.534, 1.057, 5.897], [5.37, 5.598, 5.91], [4.521, 9.37, 10.263], [4.448, 5.053, 9.394], [8.99, 7.61, 10.724], [0.018, 2.725, 12.076], [9.181, 1.003, 5.538], [1.27, 0.757, 8.769], [6.819, 10.417, 12.901], [8.004, 2.057, 11.728], [0.269, 9.429, 5.673], [5.67, 9.144, 5.705], [8.035, 7.122, 11.925], [3.253, 7.399, 9.115], [2.613, 5.385, 7.513], [6.37, 5.105, 11.232], [7.86, 4.992, 8.074], [8.038, 2.604, 7.255], [4.788, 5.256, 10.943], [3.978, 0.631, 5.673], [2.709, 4.539, 6.129], [9.325, 6.293, 9.866], [3.664, 8.032, 10.562], [3.137, 3.019, 6.426], [5.168, 0.045, 7.97], [8.206, 8.943, 8.297], [1.192, 9.823, 9.53], [0.126, 0.5, 6.055], [1.202, 4.577, 5.536], [2.591, 0.856, 7.842], [2.639, 1.908, 12.219], [9.595, 8.329, 7.718], [6.825, 8.054, 5.979], [5.498, 3.742, 15.666], [2.78, 1.459, 6.341], [4.104, 1.544, 10.044], [8.992, 4.563, 5.734], [7.461, 5.665, 12.292], [10.44, 6.802, 5.744], [0.47, 5.187, 15.474], [10.389, 5.257, 6.217], [1.041, 9.294, 11.062], [3.793, 6.082, 8.353], [10.319, 8.296, 11.303], [9.259, 3.7, 9.968], [6.706, 1.096, 11.815], [3.939, 5.173, 5.241], [8.042, 10.459, 7.731], [7.034, 8.044, 7.608], [0.086, 0.824, 7.668], [4.993, 6.322, 7.31], [9.786, 8.22, 6.103], [7.77, 4.099, 6.724], [8.197, 8.754, 9.886], [9.235, 4.966, 8.944], [5.04, 0.246, 9.571], [6.305, 4.276, 6.066], [5.329, 0.082, 6.347], [9.074, 3.25, 11.523], [7.97, 1.132, 6.62], [10.423, 5.112, 7.852], [2.388, 8.492, 11.435], [3.965, 5.807, 14.098], [9.82, 3.482, 20.099], [5.72, 7.099, 23.728], [10.045, 2.084, 17.952], [6.996, 2.016, 17.798], [7.014, 8.793, 15.305], [0.249, 7.065, 17.94], [4.625, 0.65, 14.919], [8.482, 1.847, 21.966], [1.762, 8.844, 23.354], [4.349, 0.096, 22.255], [8.7, 3.468, 16.064], [9.596, 3.597, 22.255], [5.981, 5.302, 19.605], [5.761, 5.342, 21.772], [8.5, 6.5, 16.122], [0.104, 7.926, 15.279], [7.092, 0.124, 19.667], [8.162, 7.093, 23.78], [2.91, 0.095, 23.779], [3.233, 5.346, 21.967], [4.979, 8.547, 13.745], [0.469, 7.097, 23.726], [4.574, 3.611, 20.156], [5.72, 3.595, 23.73], [0.512, 8.843, 21.769], [2.91, 3.595, 23.782], [1.762, 5.345, 23.354], [8.161, 0.094, 23.778], [7.014, 8.844, 23.356], [7.008, 0.706, 15.521], [1.762, 1.843, 23.354], [2.151, 8.38, 19.451], [0.51, 5.346, 21.768], [10.158, 0.215, 20.038], [8.421, 3.421, 18.272], [4.622, 6.987, 20.169], [3.233, 1.846, 21.966], [8.484, 8.844, 21.965], [8.482, 5.346, 21.964], [7.005, 7.384, 17.309], [10.06, 4.668, 17.893], [8.194, 9.056, 17.579], [9.847, 7.173, 20.178], [8.161, 3.597, 23.782], [5.76, 1.837, 21.772], [3.796, 5.238, 16.044], [0.51, 1.836, 21.77], [0.314, 3.373, 16.271], [0.701, 9.752, 17.541], [7.013, 1.843, 23.356], [5.946, 9.059, 19.742], [3.4, 7.206, 18.531], [0.278, 5.525, 19.528], [3.151, 3.586, 18.713], [5.583, 1.94, 16.386], [4.347, 3.596, 22.258], [5.891, 1.726, 19.648], [2.91, 7.095, 23.78], [5.761, 8.843, 21.772], [5.165, 8.388, 17.949], [9.599, 0.096, 22.253], [7.013, 5.345, 23.356], [3.233, 8.845, 21.965], [0.47, 3.597, 23.724], [4.348, 7.097, 22.255], [5.72, 0.096, 23.728], [0.469, 0.095, 23.726], [7.093, 3.554, 19.846], [0.304, 8.829, 19.267], [9.637, 10.487, 15.379], [9.599, 7.096, 22.253], [2.932, 6.852, 16.639], [1.268, 2.2, 15.014], [6.745, 5.867, 13.734], [1.924, 9.901, 14.866], [7.026, 7.138, 19.309], [5.698, 6.481, 15.928], [0.194, 1.866, 19.663], [5.368, 1.943, 12.275], [4.456, 2.02, 18.027], [4.4, 6.796, 11.359], [8.16, 9.974, 16.097], [2.519, 3.819, 16.776], [7.166, 5.092, 17.762], [5.29, 6.909, 14.231], [7.33, 4.837, 15.686], [4.534, 5.252, 18.089], [2.212, 5.416, 19.216], [2.609, 1.042, 14.339], [1.823, 2.368, 19.394], [10.288, 6.554, 16.31], [0.568, 9.503, 15.844], [5.942, 9.961, 14.383], [4.609, 0.076, 20.132]]}, "structure_after_r2SCAN": {"cell_angstrom": [10.5, 10.5, 29.0], "elements": "O O O O Si O O Si O O O Si O O Si O O Si O O O O O O O O O O Si O Si O Si O O Si O Si O O O O Si O Si O O Si O O Si Si Si O O Si O O O O O Si Si O Si Si O Si Si Si O O O O O O O O O O O Hf Hf O Hf Hf O O O O O O O O O O O O O Hf O Hf O Hf O O O Hf O O O O Hf O O O O O Hf O Hf O Hf Hf Hf Hf Hf Hf Hf Hf O O O Hf Hf O O Hf O O O Hf O Hf O O O O O O Ge O O O Ge O O Ge Sc O O Sc O Ge Ge Ge O", "tags": "10111101010011110011001101001001100010001001010101010111000000010100100111211111222121211122212122222212121112221111221211211111212212222222111211111111111111111111111", "positions_angstrom": [[1.246, 1.865, 9.946], [8.316, 8.392, 5.396], [3.979, 3.962, 11.544], [0.819, 0.136, 11.946], [1.164, 1.671, 11.565], [8.686, 4.537, 12.374], [6.318, 6.711, 5.218], [4.086, 2.358, 11.456], [1.421, 1.264, 5.472], [6.49, 0.548, 10.302], [6.534, 1.057, 5.897], [5.37, 5.598, 5.91], [4.553, 9.348, 10.249], [4.472, 5.078, 9.408], [8.988, 7.609, 10.72], [0.064, 2.717, 12.072], [9.181, 1.003, 5.538], [1.27, 0.757, 8.769], [6.934, 10.434, 12.916], [8.039, 2.07, 11.69], [0.269, 9.429, 5.673], [5.67, 9.144, 5.705], [8.03, 7.117, 11.905], [3.258, 7.405, 9.1], [2.613, 5.385, 7.513], [6.365, 5.098, 11.311], [7.86, 4.992, 8.074], [8.038, 2.604, 7.255], [4.791, 5.254, 10.975], [3.978, 0.631, 5.673], [2.709, 4.539, 6.129], [9.31, 6.3, 9.844], [3.675, 8.025, 10.555], [3.137, 3.019, 6.426], [5.168, 0.045, 7.97], [8.206, 8.943, 8.297], [1.178, 9.816, 9.512], [0.126, 0.5, 6.055], [1.202, 4.577, 5.536], [2.591, 0.856, 7.842], [2.688, 1.854, 12.225], [9.595, 8.329, 7.718], [6.825, 8.054, 5.979], [5.782, 3.656, 15.752], [2.78, 1.459, 6.341], [4.137, 1.528, 10.044], [8.992, 4.563, 5.734], [7.513, 5.65, 12.324], [10.44, 6.802, 5.744], [0.732, 5.067, 15.547], [10.389, 5.257, 6.217], [1.044, 9.289, 11.05], [3.793, 6.082, 8.353], [10.334, 8.273, 11.277], [9.304, 3.69, 9.943], [6.758, 1.089, 11.823], [3.939, 5.173, 5.241], [8.042, 10.459, 7.731], [7.034, 8.044, 7.608], [0.086, 0.824, 7.668], [4.993, 6.322, 7.31], [9.786, 8.22, 6.103], [7.77, 4.099, 6.724], [8.204, 8.762, 9.88], [9.235, 4.966, 8.944], [5.07, 0.234, 9.582], [6.305, 4.276, 6.066], [5.329, 0.082, 6.347], [9.129, 3.243, 11.505], [7.97, 1.132, 6.62], [10.423, 5.112, 7.852], [2.403, 8.509, 11.414], [4.223, 5.742, 14.187], [10.099, 3.416, 20.178], [6.001, 7.032, 23.817], [10.346, 2.033, 18.033], [7.289, 1.927, 17.877], [7.281, 8.708, 15.284], [0.547, 6.982, 18.032], [4.879, 0.602, 15.0], [8.763, 1.781, 22.054], [2.043, 8.778, 23.443], [4.63, 0.029, 22.344], [8.961, 3.391, 16.138], [9.877, 3.531, 22.344], [6.248, 5.211, 19.705], [6.041, 5.276, 21.861], [8.776, 6.428, 16.199], [0.451, 7.769, 15.359], [7.368, 0.036, 19.754], [8.442, 7.027, 23.869], [3.191, 0.029, 23.868], [3.514, 5.279, 22.055], [5.195, 8.498, 13.833], [0.75, 7.031, 23.815], [4.852, 3.546, 20.237], [6.001, 3.528, 23.818], [0.793, 8.777, 21.858], [3.191, 3.528, 23.871], [2.042, 5.278, 23.443], [8.442, 0.028, 23.867], [7.295, 8.778, 23.444], [7.274, 0.603, 15.591], [2.043, 1.776, 23.443], [2.452, 8.322, 19.506], [0.791, 5.279, 21.857], [10.441, 0.15, 20.113], [8.692, 3.354, 18.351], [4.891, 6.901, 20.245], [3.514, 1.78, 22.054], [8.765, 8.778, 22.054], [8.762, 5.28, 22.053], [7.277, 7.294, 17.423], [10.316, 4.627, 17.958], [8.436, 8.975, 17.625], [10.146, 7.107, 20.259], [8.442, 3.53, 23.871], [6.041, 1.771, 21.861], [4.059, 5.13, 16.136], [0.791, 1.77, 21.859], [0.586, 3.266, 16.353], [0.947, 9.673, 17.598], [7.294, 1.777, 23.445], [6.208, 8.98, 19.84], [3.668, 7.105, 18.614], [0.564, 5.45, 19.618], [3.441, 3.496, 18.796], [5.87, 1.867, 16.484], [4.628, 3.53, 22.347], [6.177, 1.636, 19.74], [3.191, 7.028, 23.868], [6.042, 8.776, 21.861], [5.449, 8.29, 18.032], [9.88, 0.03, 22.342], [7.294, 5.278, 23.445], [3.514, 8.779, 22.054], [0.751, 3.531, 23.813], [4.629, 7.031, 22.344], [6.001, 0.03, 23.817], [0.75, 0.029, 23.815], [7.38, 3.481, 19.934], [0.598, 8.759, 19.351], [9.909, 10.319, 15.389], [9.879, 7.029, 22.342], [3.206, 6.744, 16.716], [1.493, 2.12, 15.028], [6.94, 5.836, 13.815], [2.179, 9.822, 14.916], [7.295, 7.059, 19.409], [5.962, 6.409, 16.037], [0.476, 1.806, 19.763], [5.404, 1.921, 12.275], [4.743, 1.948, 18.11], [4.382, 6.79, 11.362], [8.43, 9.848, 16.118], [2.776, 3.705, 16.855], [7.436, 5.015, 17.846], [5.516, 6.876, 14.373], [7.608, 4.768, 15.767], [4.806, 5.145, 18.153], [2.491, 5.335, 19.298], [2.852, 0.965, 14.418], [2.104, 2.312, 19.496], [10.565, 6.428, 16.417], [0.843, 9.364, 15.91], [6.178, 9.912, 14.452], [4.887, 0.012, 20.202]]}, "run_times": ["melt and quench of 2 cells with the learned potential PET-MAD, 64 runs (167 atoms): 2,068 to 11,118 s each on 4 vCPUs (AMD EPYC, Intel Xeon).", "r²SCAN relaxation, 128 runs (167 atoms): 99 to 1,210 s each on 16 vCPUs (AMD EPYC, Intel Xeon).", "HSE06 single point, 4 runs (167 atoms): 429 to 736 s each on 16 vCPUs (AMD EPYC)."]}